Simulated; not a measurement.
{"formula": "In5Ga2Bi2", "space_group": "Cmce", "property": "plasma frequency and Fermi velocity", "method": {"name": "r²SCAN+rVV10", "program": "The DFT code and BoltzTraP2 26.3.1", "known_error": "In our tests on 28 metals, its plasma frequencies missed the measured ones by 13% in the median and were mostly too high, most of all in the magnets Fe and FeSn, at 1.7 and 2.6 times the measured."}, "notes": ["BoltzTraP2 interpolated the bands from 3753 irreducible k-points. The sums over the Fermi surface are at 300 K, without spin–orbit coupling. The plasma frequency is Drude's, unscreened. All electrons are taken to have one mean free path λ, which isn't calculated. Correlations that make electrons heavier are left out."], "values": {"plasma_frequency_eV": 4.95, "rms_fermi_velocity_1e5_m_per_s": 7.18, "resistivity_times_mean_free_path_1e-16_ohm_m2": 15.6, "lowest_plasma_frequency_eV": 4.54, "highest_plasma_frequency_eV": 5.25, "resistivity_times_mean_free_path_along_best_axis_1e-16_ohm_m2": 14.0, "resistivity_times_mean_free_path_along_worst_axis_1e-16_ohm_m2": 17.7}, "structure": {"cell": {"a": 16.583, "b": 7.518, "c": 7.504}, "sites": [["In", "4a", 0, 0, 0], ["In", "16g", 0.1238, 0.1777, 0.3237], ["Ga", "8f", 0, 0.123, 0.6233], ["Bi", "8d", 0.2164, 0, 0]], "relaxed_in": "r²SCAN+rVV10", "starting_structure": "a calculated one from the Alexandria database"}, "ground_state": {"method": "r²SCAN+rVV10", "program": "dft", "energy_above_hull_meV_per_atom": 70, "magnetic_order": "none"}, "notes_on_the_results": {"notes": ["The plasma frequency is 5.25 eV along c, 5.04 along b and 4.54 along a, with a root mean square of 4.95. On their own k-mesh, these sums have 0.47 states per eV and atom at the Fermi level.", "The resistivity times λ is 14.0 × 10⁻¹⁶ Ω m² along c, 15.5 along b and 17.7 along a, with a harmonic mean of 15.6.", "The remaining notes are on the crystal's structure and ground state.", "Started from a learned potential's guess instead, DFT relaxes the crystal into another form, with space group Cmce and 26.20 Å³ per atom, which is 5 meV per atom lower."]}, "run_times": {"this_property": ["r²SCAN+rVV10 single point with band energies, 13 runs (18 atoms, 120 k-points): from 19 s (bands at 36 k-points) to 3.5 min (bands at 1,251 k-points) on 16 vCPUs, summing to 22 min.", "BoltzTraP2, band interpolation and Boltzmann transport, 5 runs (18 atoms, 9 bands): from 7 s (36 irreducible k-points) to 25 s (1,352 irreducible k-points) on 4 vCPUs (AMD EPYC), summing to 57 s.", "BoltzTraP2, band interpolation and Boltzmann transport (18 atoms, 9 bands, 3,753 irreducible k-points): 63 s on 32 vCPUs (AMD EPYC).", "Together these used 6.5 vCPU-hours."]}}